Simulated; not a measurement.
{"material": "amorphous Hf₀.₉Ca₀.₁O₁.₉ on Si", "family": "amorphous insulators on silicon, germanium and other cubic channels", "design": {"channel": "Si", "host": "Hf", "guest": "Ca", "share": 0.1, "nitrogen": 0}, "what": "one periodic stack of amorphous Hf₀.₉Ca₀.₁O₁.₉ and Si(001), with two interfaces", "formula": "Ca4Hf35O90Si88", "method": "A stack is periodic, with two abrupt interfaces on Si(001), and has no native oxide, interlayer, hydrogen or fixed charge. The insulator has just enough extra anions to take the electrons of the faces' cut bonds. The insulator was melted and quenched between the faces by the learned potential PET-MAD, with every mass set to 25 u, under restraints that keep the channel whole, its back bonds free of anions, the anions apart and the film unpolarised. Then r²SCAN relaxed it for up to about eight steps at one k-point, with the channel's inner planes held, and lined up the two sides by the potentials at their atoms. The insulator's edges are medians over 6 cells of the glass alone, which PET-MAD quenched and r²SCAN relaxed. They are from PBE0 with 1/ε∞ of exact exchange, in one snapshot of PET-MAD's zero-point and 300 K vibrations. The channel's edges are HSE06's at r²SCAN's lattice, with the valence edge raised as spin–orbit coupling raises r²SCAN's. The code is our DFT code, but for the channel's lattice and spin–orbit shift and the glass's ε∞, which are VASP's.", "check_against_measurements": {"summary": "This method failed its check, against internal photoemission from one group on 12 channels and photoemission from seven groups on silicon. Between channels, a change in the insulator's conduction edge over the channel's valence edge was 0.68 eV off (root mean square), where 0.5 was allowed and predicting no change gives 0.70. A change of insulator was 0.69 eV off for electrons, against 0.64, and 0.87 for holes, against 0.92. Without silica, both were about twice as far off as predicting no change. Against internal photoemission, the conduction edges of insulators other than silica lay 0.5 eV too low on silicon, on average, and 0.5 eV too high on germanium. Barriers for holes were 0.7 eV too high on average, and Al₂O₃'s and HfO₂'s on silicon 0.9 to 2.3 eV too high. Nine of the alloy channels weren't compared, SiGe among them. The channel's gap, which the barrier for electrons subtracts, is unchecked, as are the density, the permittivity and the bonds.", "properties": {}}, "caveats": ["The potential feels no long-range field, and it sets where the ions near the interface end up, and so the interface's dipole. Melting eight pairs again in r²SCAN moved their mean barriers by up to 0.7 eV, and the standard errors leave that out.", "A stack has a gap if r²SCAN gives it over 0.3 eV at its one k-point. The others are averaged in, and the mean is unsound if they are the majority.", "By our own rule, a cell is partly crystallised if its cations' strongest Bragg peak is over half a perfect crystal's. Glassy ones have 0.15 to 0.4 of it, and some lie between.", "The hybrid's gaps of these glasses can miss those of real films by about 2 eV either way. Silica's is 9.9 eV against a measured 8.9 (Afanas'ev and Stesmans, 2000)."], "against_photoemission": "This very pair wasn't compared. In the check's HfO₂ on Si, the insulator's conduction edge over the channel's valence edge is 0.65 eV below the median of 3 series of measurements (whose values span 0.1 eV), and the barrier for holes is 1.12 eV above the median of 6 series of measurements (whose values span 0.6 eV). In the check's Hf₀.₉Si₀.₁O₂ on Si, the insulator's conduction edge over the channel's valence edge is 0.25 eV below one group's measured value, and the barrier for holes is 0.63 eV above one group's measured value. This design may miss by another amount.", "this_stack": {"electron_barrier_ev": 1.466, "hole_barrier_ev": 3.655, "r2scan_gap_at_one_k_point_ev": 1.253}, "mean_of_all_stacks": {"electron_barrier_ev": 1.616, "hole_barrier_ev": 3.502, "percent_with_a_gap": 100.0}, "partly_crystallised": false, "strongest_bragg_peak_of_the_cations": 0.302, "mean_atom_of_the_channel_faces": {"bonds_to_insulator_anions": 2.062, "bonds_to_insulator_cations": 0.0, "bonds_along_the_face": 0.0, "share_with_under_four_bonds": 0.0}, "largest_force_left_ev_angstrom": 0.053, "quench_ps": 14.1, "structure_from_learned_potential": {"lattice_angstrom": [[10.88, 0.0, 0.0], [0.0, 10.88, 0.0], [0.0, 0.0, 29.864]], "sites_fractional": [["Si", 0.0138, 0.0081, 0.457], ["Si", 0.2238, 0.2138, 0.4556], ["Si", 0.9856, 0.4755, 0.4567], ["Si", 0.2738, 0.7542, 0.4565], ["Si", 0.4737, 0.9729, 0.4584], ["Si", 0.7765, 0.2691, 0.4514], ["Si", 0.5244, 0.5188, 0.4565], ["Si", 0.7359, 0.7279, 0.4603], ["Si", 0.1288, 0.3704, 0.4115], ["Si", 0.3735, 0.117, 0.411], ["Si", 0.1261, 0.8661, 0.413], ["Si", 0.3806, 0.6196, 0.4094], ["Si", 0.6255, 0.3739, 0.4103], ["Si", 0.879, 0.1199, 0.4092], ["Si", 0.629, 0.8747, 0.4149], ["Si", 0.8795, 0.6251, 0.4131], ["Si", 0.0017, 0.2488, 0.3642], ["Si", 0.2466, 0.9949, 0.3651], ["Si", 0.0, 0.749, 0.3658], ["Si", 0.2511, 0.4976, 0.3651], ["Si", 0.4979, 0.2482, 0.3659], ["Si", 0.7485, 0.9979, 0.3658], ["Si", 0.5033, 0.7521, 0.3655], ["Si", 0.7513, 0.5016, 0.3653], ["Si", 0.125, 0.125, 0.3188], ["Si", 0.375, 0.375, 0.3188], ["Si", 0.125, 0.625, 0.3188], ["Si", 0.375, 0.875, 0.3188], ["Si", 0.625, 0.125, 0.3188], ["Si", 0.875, 0.375, 0.3188], ["Si", 0.625, 0.625, 0.3188], ["Si", 0.875, 0.875, 0.3188], ["Si", 0.0, 0.0, 0.2732], ["Si", 0.25, 0.25, 0.2732], ["Si", 0.0, 0.5, 0.2732], ["Si", 0.25, 0.75, 0.2732], ["Si", 0.5, 0.0, 0.2732], ["Si", 0.75, 0.25, 0.2732], ["Si", 0.5, 0.5, 0.2732], ["Si", 0.75, 0.75, 0.2732], ["Si", 0.125, 0.375, 0.2277], ["Si", 0.375, 0.125, 0.2277], ["Si", 0.125, 0.875, 0.2277], ["Si", 0.375, 0.625, 0.2277], ["Si", 0.625, 0.375, 0.2277], ["Si", 0.875, 0.125, 0.2277], ["Si", 0.625, 0.875, 0.2277], ["Si", 0.875, 0.625, 0.2277], ["Si", 0.0, 0.25, 0.1822], ["Si", 0.25, 0.0, 0.1822], ["Si", 0.0, 0.75, 0.1822], ["Si", 0.25, 0.5, 0.1822], ["Si", 0.5, 0.25, 0.1822], ["Si", 0.75, 0.0, 0.1822], ["Si", 0.5, 0.75, 0.1822], ["Si", 0.75, 0.5, 0.1822], ["Si", 0.125, 0.125, 0.1366], ["Si", 0.375, 0.375, 0.1366], ["Si", 0.125, 0.625, 0.1366], ["Si", 0.375, 0.875, 0.1366], ["Si", 0.625, 0.125, 0.1366], ["Si", 0.875, 0.375, 0.1366], ["Si", 0.625, 0.625, 0.1366], ["Si", 0.875, 0.875, 0.1366], ["Si", 0.994, 0.0056, 0.0886], ["Si", 0.2481, 0.2552, 0.0906], ["Si", 0.0011, 0.4968, 0.0919], ["Si", 0.2523, 0.754, 0.0894], ["Si", 0.4962, 0.0029, 0.0909], ["Si", 0.7508, 0.2571, 0.0901], ["Si", 0.4937, 0.5065, 0.0895], ["Si", 0.7462, 0.7576, 0.0911], ["Si", 0.1254, 0.3797, 0.0434], ["Si", 0.3767, 0.136, 0.0451], ["Si", 0.128, 0.8835, 0.0444], ["Si", 0.3801, 0.6391, 0.0399], ["Si", 0.6281, 0.3884, 0.0455], ["Si", 0.8734, 0.1397, 0.0407], ["Si", 0.6169, 0.8803, 0.0451], ["Si", 0.8818, 0.6311, 0.0502], ["Si", 0.0307, 0.2356, 0.9933], ["Si", 0.2374, 0.027, 0.9993], ["Si", 0.0167, 0.7373, 0.003], ["Si", 0.2217, 0.5319, 0.9987], ["Si", 0.5203, 0.2473, 0.0005], ["Si", 0.7153, 0.0361, 0.0011], ["Si", 0.5318, 0.7199, 0.9808], ["Si", 0.7453, 0.5332, 0.0027], ["Hf", 0.2964, 0.1044, 0.5535], ["O", 0.3707, 0.1468, 0.6855], ["Ca", 0.1145, 0.9457, 0.8907], ["O", 0.9193, 0.189, 0.6871], ["O", 0.7504, 0.0233, 0.5517], ["Hf", 0.5737, 0.0198, 0.5707], ["O", 0.5321, 0.8173, 0.7498], ["Hf", 0.3332, 0.1749, 0.8215], ["O", 0.4436, 0.6573, 0.6802], ["O", 0.5778, 0.2974, 0.8145], ["O", 0.1572, 0.3109, 0.8431], ["Hf", 0.025, 0.2496, 0.6279], ["O", 0.2317, 0.9412, 0.5382], ["O", 0.9825, 0.0753, 0.7753], ["O", 0.8312, 0.6846, 0.7754], ["Hf", 0.4979, 0.8879, 0.8156], ["O", 0.1391, 0.3796, 0.7461], ["O", 0.883, 0.905, 0.6228], ["O", 0.1795, 0.5677, 0.5857], ["O", 0.4625, 0.064, 0.7944], ["O", 0.7914, 0.4635, 0.9582], ["O", 0.7314, 0.5211, 0.8234], ["Hf", 0.3005, 0.3025, 0.7113], ["O", 0.034, 0.8852, 0.8206], ["Hf", 0.6314, 0.1777, 0.8618], ["O", 0.2429, 0.4752, 0.6789], ["O", 0.3551, 0.3314, 0.7785], ["O", 0.1471, 0.2205, 0.6812], ["Hf", 0.7901, 0.225, 0.5615], ["O", 0.3955, 0.98, 0.6091], ["Hf", 0.8713, 0.8752, 0.5526], ["Hf", 0.0969, 0.554, 0.7102], ["Hf", 0.9907, 0.2729, 0.8781], ["O", 0.7374, 0.2102, 0.4984], ["O", 0.3809, 0.8571, 0.4637], ["O", 0.6833, 0.1492, 0.7158], ["Hf", 0.5733, 0.5133, 0.6904], ["O", 0.679, 0.6681, 0.9843], ["O", 0.4595, 0.1802, 0.5727], ["Hf", 0.4569, 0.9778, 0.9145], ["O", 0.932, 0.4422, 0.8575], ["O", 0.2955, 0.9778, 0.9516], ["O", 0.6547, 0.146, 0.619], ["O", 0.7573, 0.6514, 0.8966], ["Hf", 0.4728, 0.8214, 0.637], ["Hf", 0.7767, 0.8104, 0.9341], ["O", 0.9494, 0.333, 0.5678], ["O", 0.5616, 0.8392, 0.946], ["O", 0.6354, 0.6172, 0.472], ["O", 0.8612, 0.9162, 0.7085], ["O", 0.2164, 0.0472, 0.8391], ["O", 0.472, 0.483, 0.5049], ["O", 0.7094, 0.4103, 0.6658], ["O", 0.5797, 0.4475, 0.8821], ["O", 0.4725, 0.322, 0.9573], ["Hf", 0.5285, 0.4972, 0.8147], ["O", 0.271, 0.2449, 0.5069], ["O", 0.7442, 0.1326, 0.8104], ["O", 0.3529, 0.7201, 0.5998], ["O", 0.3631, 0.8921, 0.6881], ["Hf", 0.7841, 0.06, 0.6631], ["O", 0.4719, 0.6192, 0.9462], ["O", 0.9856, 0.6693, 0.6683], ["Ca", 0.2744, 0.4627, 0.5216], ["O", 0.7763, 0.2702, 0.8878], ["Hf", 0.7183, 0.81, 0.7281], ["Hf", 0.0097, 0.8491, 0.6682], ["O", 0.3726, 0.5765, 0.7741], ["O", 0.3581, 0.3907, 0.5898], ["O", 0.1212, 0.9664, 0.7071], ["Hf", 0.4192, 0.464, 0.9204], ["O", 0.1505, 0.8795, 0.6255], ["O", 0.3136, 0.8629, 0.7836], ["O", 0.0429, 0.5082, 0.506], ["O", 0.2394, 0.6933, 0.5048], ["O", 0.6023, 0.1277, 0.9802], ["O", 0.1775, 0.1427, 0.6025], ["O", 0.8928, 0.1359, 0.6098], ["O", 0.0047, 0.4379, 0.6407], ["O", 0.2131, 0.1486, 0.7616], ["O", 0.6373, 0.9163, 0.6762], ["O", 0.9623, 0.0929, 0.8703], ["O", 0.5584, 0.694, 0.8279], ["Hf", 0.2484, 0.0264, 0.6595], ["O", 0.5326, 0.524, 0.6179], ["Hf", 0.739, 0.7197, 0.8328], ["O", 0.6017, 0.9897, 0.8691], ["O", 0.0825, 0.5657, 0.7878], ["Hf", 0.8424, 0.5347, 0.6598], ["Hf", 0.3389, 0.5416, 0.6258], ["O", 0.2572, 0.4708, 0.9511], ["Hf", 0.9027, 0.51, 0.7893], ["O", 0.1146, 0.1163, 0.4677], ["Ca", 0.5064, 0.0315, 0.7198], ["Hf", 0.706, 0.2698, 0.7637], ["Hf", 0.875, 0.9913, 0.8227], ["Hf", 0.0, 0.5304, 0.5716], ["O", 0.8311, 0.5745, 0.5935], ["O", 0.7106, 0.6521, 0.6903], ["O", 0.9635, 0.9579, 0.5049], ["O", 0.9455, 0.7862, 0.9578], ["Hf", 0.2276, 0.4538, 0.8059], ["O", 0.9192, 0.4994, 0.7222], ["O", 0.7754, 0.9832, 0.9554], ["O", 0.3618, 0.4771, 0.8543], ["O", 0.7751, 0.764, 0.5118], ["O", 0.0079, 0.2867, 0.9425], ["O", 0.8743, 0.378, 0.4657], ["O", 0.1264, 0.1204, 0.9831], ["Ca", 0.641, 0.5675, 0.5538], ["Hf", 0.3539, 0.7356, 0.7366], ["O", 0.6683, 0.3583, 0.571], ["O", 0.609, 0.4453, 0.7524], ["Hf", 0.1537, 0.9689, 0.7797], ["O", 0.1191, 0.6375, 0.986], ["O", 0.4902, 0.0214, 0.5098], ["Hf", 0.0311, 0.2193, 0.7396], ["O", 0.3878, 0.8756, 0.87], ["O", 0.4554, 0.3697, 0.6772], ["O", 0.8832, 0.3193, 0.7739], ["O", 0.0102, 0.7365, 0.5616], ["O", 0.5932, 0.8433, 0.5877], ["Hf", 0.5262, 0.3198, 0.6109], ["O", 0.8257, 0.86, 0.872], ["Hf", 0.1939, 0.7799, 0.5654], ["O", 0.7155, 0.8848, 0.795], ["O", 0.4394, 0.1582, 0.8809], ["O", 0.18, 0.7139, 0.7174], ["Hf", 0.7626, 0.4605, 0.8924]]}, "structure_after_r2scan": {"lattice_angstrom": [[10.88, 0.0, 0.0], [0.0, 10.88, 0.0], [0.0, 0.0, 29.864]], "sites_fractional": [["Si", 0.0136, 0.0068, 0.4565], ["Si", 0.2214, 0.2125, 0.4549], ["Si", 0.982, 0.4735, 0.4559], ["Si", 0.2721, 0.7529, 0.4557], ["Si", 0.4701, 0.971, 0.4582], ["Si", 0.7761, 0.2658, 0.4508], ["Si", 0.5221, 0.5181, 0.4555], ["Si", 0.7337, 0.7257, 0.459], ["Si", 0.1278, 0.3706, 0.4116], ["Si", 0.372, 0.1161, 0.4111], ["Si", 0.1249, 0.8648, 0.4131], ["Si", 0.3794, 0.6194, 0.4088], ["Si", 0.6237, 0.3712, 0.4109], ["Si", 0.8789, 0.1182, 0.4089], ["Si", 0.6279, 0.8753, 0.4152], ["Si", 0.8782, 0.624, 0.4127], ["Si", 0.0012, 0.2479, 0.364], ["Si", 0.2456, 0.994, 0.3649], ["Si", 0.9991, 0.7482, 0.3654], ["Si", 0.2503, 0.497, 0.3647], ["Si", 0.4969, 0.247, 0.3656], ["Si", 0.748, 0.9972, 0.3653], ["Si", 0.503, 0.7524, 0.3652], ["Si", 0.7496, 0.4997, 0.3653], ["Si", 0.125, 0.125, 0.3188], ["Si", 0.375, 0.375, 0.3188], ["Si", 0.125, 0.625, 0.3188], ["Si", 0.375, 0.875, 0.3188], ["Si", 0.625, 0.125, 0.3188], ["Si", 0.875, 0.375, 0.3188], ["Si", 0.625, 0.625, 0.3188], ["Si", 0.875, 0.875, 0.3188], ["Si", 0.0, 0.0, 0.2732], ["Si", 0.25, 0.25, 0.2732], ["Si", 0.0, 0.5, 0.2732], ["Si", 0.25, 0.75, 0.2732], ["Si", 0.5, 0.0, 0.2732], ["Si", 0.75, 0.25, 0.2732], ["Si", 0.5, 0.5, 0.2732], ["Si", 0.75, 0.75, 0.2732], ["Si", 0.125, 0.375, 0.2277], ["Si", 0.375, 0.125, 0.2277], ["Si", 0.125, 0.875, 0.2277], ["Si", 0.375, 0.625, 0.2277], ["Si", 0.625, 0.375, 0.2277], ["Si", 0.875, 0.125, 0.2277], ["Si", 0.625, 0.875, 0.2277], ["Si", 0.875, 0.625, 0.2277], ["Si", 0.0, 0.25, 0.1822], ["Si", 0.25, 0.0, 0.1822], ["Si", 0.0, 0.75, 0.1822], ["Si", 0.25, 0.5, 0.1822], ["Si", 0.5, 0.25, 0.1822], ["Si", 0.75, 0.0, 0.1822], ["Si", 0.5, 0.75, 0.1822], ["Si", 0.75, 0.5, 0.1822], ["Si", 0.125, 0.125, 0.1366], ["Si", 0.375, 0.375, 0.1366], ["Si", 0.125, 0.625, 0.1366], ["Si", 0.375, 0.875, 0.1366], ["Si", 0.625, 0.125, 0.1366], ["Si", 0.875, 0.375, 0.1366], ["Si", 0.625, 0.625, 0.1366], ["Si", 0.875, 0.875, 0.1366], ["Si", 0.9947, 0.0041, 0.0888], ["Si", 0.2485, 0.2535, 0.0903], ["Si", 0.0015, 0.4956, 0.092], ["Si", 0.2527, 0.7515, 0.0892], ["Si", 0.4976, 0.0004, 0.0904], ["Si", 0.7514, 0.2556, 0.0901], ["Si", 0.4931, 0.5048, 0.0897], ["Si", 0.7459, 0.7567, 0.091], ["Si", 0.1221, 0.375, 0.043], ["Si", 0.3751, 0.1309, 0.0446], ["Si", 0.1252, 0.879, 0.0443], ["Si", 0.3761, 0.6312, 0.0395], ["Si", 0.6255, 0.3846, 0.0457], ["Si", 0.8713, 0.1345, 0.0405], ["Si", 0.6143, 0.8736, 0.0432], ["Si", 0.8795, 0.6275, 0.0501], ["Si", 0.0268, 0.2294, 0.9942], ["Si", 0.2338, 0.0218, 0.9995], ["Si", 0.0139, 0.7323, 0.0026], ["Si", 0.2176, 0.5262, 0.9989], ["Si", 0.5188, 0.2422, 0.0007], ["Si", 0.7146, 0.03, 0.001], ["Si", 0.5285, 0.716, 0.9842], ["Si", 0.7435, 0.5275, 0.0029], ["Hf", 0.2912, 0.1034, 0.5519], ["O", 0.3631, 0.1371, 0.686], ["Ca", 0.1021, 0.9344, 0.8921], ["O", 0.9128, 0.1787, 0.6862], ["O", 0.7429, 0.0155, 0.5517], ["Hf", 0.5664, 0.0123, 0.5708], ["O", 0.5226, 0.8071, 0.749], ["Hf", 0.3213, 0.1649, 0.8223], ["O", 0.4347, 0.6475, 0.6799], ["O", 0.5686, 0.2869, 0.8142], ["O", 0.1496, 0.2995, 0.8426], ["Hf", 0.02, 0.2414, 0.6273], ["O", 0.227, 0.9384, 0.5388], ["O", 0.9715, 0.0639, 0.7749], ["O", 0.8238, 0.6756, 0.7753], ["Hf", 0.488, 0.8789, 0.8151], ["O", 0.1306, 0.3687, 0.7449], ["O", 0.8772, 0.8983, 0.6228], ["O", 0.1732, 0.5588, 0.5855], ["O", 0.4492, 0.0529, 0.7934], ["O", 0.787, 0.4557, 0.9582], ["O", 0.7235, 0.5115, 0.823], ["Hf", 0.2921, 0.2934, 0.7106], ["O", 0.0233, 0.8746, 0.821], ["Hf", 0.621, 0.1714, 0.8625], ["O", 0.2349, 0.4641, 0.6779], ["O", 0.3454, 0.32, 0.7778], ["O", 0.1401, 0.2089, 0.6809], ["Hf", 0.7843, 0.2187, 0.5613], ["O", 0.3902, 0.9711, 0.6099], ["Hf", 0.8678, 0.8721, 0.5515], ["Hf", 0.0859, 0.5402, 0.7082], ["Hf", 0.9802, 0.2632, 0.8786], ["O", 0.7396, 0.2038, 0.4979], ["O", 0.3798, 0.8537, 0.4651], ["O", 0.6782, 0.1375, 0.7159], ["Hf", 0.565, 0.5043, 0.6905], ["O", 0.6784, 0.6615, 0.9841], ["O", 0.4521, 0.1724, 0.5752], ["Hf", 0.4492, 0.964, 0.9141], ["O", 0.9246, 0.4336, 0.8574], ["O", 0.2893, 0.9698, 0.9513], ["O", 0.6516, 0.1395, 0.6185], ["O", 0.7532, 0.6427, 0.8958], ["Hf", 0.4662, 0.8136, 0.6369], ["Hf", 0.7694, 0.8015, 0.9354], ["O", 0.9429, 0.3282, 0.5686], ["O", 0.5556, 0.8305, 0.9454], ["O", 0.6331, 0.616, 0.4713], ["O", 0.8536, 0.9049, 0.708], ["O", 0.2065, 0.0344, 0.8394], ["O", 0.4684, 0.4846, 0.5043], ["O", 0.6979, 0.4011, 0.6637], ["O", 0.5744, 0.4373, 0.8817], ["O", 0.4708, 0.3158, 0.957], ["Hf", 0.5217, 0.4864, 0.8148], ["O", 0.2697, 0.2447, 0.5062], ["O", 0.7341, 0.1227, 0.8112], ["O", 0.3449, 0.7133, 0.5997], ["O", 0.354, 0.8823, 0.688], ["Hf", 0.7804, 0.0506, 0.6619], ["O", 0.4739, 0.6103, 0.948], ["O", 0.975, 0.6598, 0.6676], ["Ca", 0.2712, 0.4613, 0.5201], ["O", 0.7704, 0.2619, 0.887], ["Hf", 0.7101, 0.8005, 0.7277], ["Hf", 0.0032, 0.8387, 0.6681], ["O", 0.3642, 0.5655, 0.7729], ["O", 0.3555, 0.387, 0.5881], ["O", 0.1136, 0.957, 0.7069], ["Hf", 0.4155, 0.4597, 0.9213], ["O", 0.1427, 0.8727, 0.6251], ["O", 0.3018, 0.8501, 0.7833], ["O", 0.0362, 0.5058, 0.506], ["O", 0.2345, 0.6915, 0.5039], ["O", 0.6042, 0.1252, 0.9805], ["O", 0.1726, 0.1381, 0.6016], ["O", 0.8894, 0.1271, 0.6085], ["O", 0.9979, 0.43, 0.6427], ["O", 0.2014, 0.1376, 0.7622], ["O", 0.6292, 0.9055, 0.6755], ["O", 0.954, 0.0833, 0.87], ["O", 0.5504, 0.6831, 0.8269], ["Hf", 0.2412, 0.0173, 0.659], ["O", 0.5266, 0.5195, 0.6177], ["Hf", 0.7304, 0.7105, 0.8328], ["O", 0.5907, 0.9821, 0.8677], ["O", 0.0745, 0.553, 0.7868], ["Hf", 0.8323, 0.5253, 0.659], ["Hf", 0.3322, 0.5342, 0.6253], ["O", 0.2531, 0.4657, 0.9509], ["Hf", 0.8948, 0.5004, 0.789], ["O", 0.1137, 0.1144, 0.4691], ["Ca", 0.4993, 0.0216, 0.7194], ["Hf", 0.6986, 0.2574, 0.764], ["Hf", 0.8652, 0.9814, 0.8231], ["Hf", 0.9943, 0.5272, 0.5712], ["O", 0.8243, 0.5674, 0.5932], ["O", 0.7021, 0.6418, 0.6904], ["O", 0.9602, 0.9562, 0.5043], ["O", 0.9416, 0.7807, 0.9573], ["Hf", 0.2209, 0.4433, 0.8057], ["O", 0.9075, 0.4893, 0.722], ["O", 0.7713, 0.9755, 0.9546], ["O", 0.3556, 0.4669, 0.854], ["O", 0.7739, 0.7611, 0.5108], ["O", 0.0006, 0.2783, 0.9426], ["O", 0.8714, 0.376, 0.4658], ["O", 0.1242, 0.1164, 0.9827], ["Ca", 0.6333, 0.5648, 0.5531], ["Hf", 0.3431, 0.7252, 0.736], ["O", 0.6616, 0.3522, 0.5695], ["O", 0.6027, 0.4337, 0.7519], ["Hf", 0.1434, 0.9584, 0.7802], ["O", 0.1164, 0.6331, 0.9854], ["O", 0.4831, 0.0209, 0.5102], ["Hf", 0.0238, 0.2075, 0.7395], ["O", 0.3808, 0.8618, 0.8697], ["O", 0.4463, 0.3624, 0.6762], ["O", 0.8754, 0.3082, 0.7738], ["O", 0.006, 0.732, 0.5617], ["O", 0.5843, 0.8346, 0.5867], ["Hf", 0.5227, 0.315, 0.6105], ["O", 0.814, 0.852, 0.872], ["Hf", 0.1899, 0.7761, 0.5646], ["O", 0.7057, 0.8751, 0.7944], ["O", 0.4291, 0.1484, 0.8802], ["O", 0.1704, 0.7007, 0.7154], ["Hf", 0.7568, 0.4536, 0.8927]]}, "definitions": "The barrier for holes is the channel's valence edge less the insulator's, and that for electrons is the insulator's conduction edge less the channel's. By our own rule, the glass's valence edge passes over one filled level for every 20 anions, which in oxides usually puts it 0.2 to 0.7 eV under the highest, and with nitrogen can put it further. Its conduction edge passes over up to as many empty levels that are spread over fewer than ten atoms.", "run_times": ["r²SCAN and HSE06 on the channel's crystal in our DFT code (8 atoms): 26 s on 16 vCPUs (Intel Xeon).", "melt, quench and vibrations of the glass with PET-MAD, 6 runs (99 atoms): 1,165 to 2,119 s each on 4 vCPUs (AMD EPYC, Intel Xeon).", "r²SCAN relaxation of the glass in our DFT code, 6 runs (99 atoms): 106 to 568 s each on 16 vCPUs (AMD EPYC, Intel Xeon).", "levels of the glass in our DFT code, once with HSE06 and twice with dielectric-dependent PBE0, 6 runs (99 atoms): 459 to 1,024 s each on 16 vCPUs (AMD EPYC, Intel Xeon).", "melt and quench of the insulator on the channel with PET-MAD, 10 runs (217 atoms): 577 to 1,484 s each on 16 vCPUs (AMD EPYC, Intel Xeon).", "r²SCAN relaxation of the stack in our DFT code, 10 runs (217 atoms): 171 to 624 s each on 16 vCPUs (AMD EPYC, Intel Xeon)."]}